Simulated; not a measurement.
{"formula": "KHg5Br11", "space_group": "C2/m", "property": "Bader charges", "method": {"name": "r²SCAN+rVV10, with Bader's analysis of the density", "program": "our DFT code", "known_error": "In our tests on over 100 crystals, our DFT code's and VASP's mean charges of an element differed by 0.01 e in the median, and by about 0.3 e at most, in perchlorates, where our DFT code's match a calculation with all the electrons."}, "notes": ["Sites are numbered by element in the order of the structure's list, and are given only where an element's atoms differ by 0.05 e or more.", "A Bader charge is not an oxidation state: in a salt it's usually smaller, and in an alloy it also counts how the atoms share the space.", "Our own script averages the atoms' charges, and gives any maximum of the density on a bond between two like atoms of a non-metal or metalloid to those atoms.", "The values leave out spin–orbit coupling.", "The remaining notes are on the crystal's structure and ground state.", "The gap of a halide in r²SCAN+rVV10 is typically 25 to 35% too narrow, by our tests."], "structure": {"cell": {"a": 12.037, "b": 14.808, "c": 6.736, "beta": 117.78}, "sites": [["K", "2a", 0, 0, 0], ["Hg", "2b", 0, 0.5, 0], ["Hg", "8j", 0.1855, 0.167, 0.6842], ["Br", "2c", 0, 0, 0.5], ["Br", "4i", 0.3528, 0, 0.5961], ["Br", "8j", 0.0756, 0.2208, 0.2915], ["Br", "8j", 0.2046, 0.3771, 0.9176]], "relaxed_in": "r²SCAN+rVV10", "starting_structure": "a calculated one from the Materials Project"}, "values": {"mean_charges_e": {"K": 0.88, "Hg": 0.71, "Br": -0.4}, "charges_of_unlike_sites_e": {"Br1": -0.65, "Br2": -0.37, "Br3": -0.39, "Br4": -0.37}, "mean_basin_volumes_Å3": {"K": 24.1, "Hg": 23.7, "Br": 35.2}}, "ground_state": {"method": "r²SCAN+rVV10", "program": "our DFT code", "energy_above_hull_meV_per_atom": 6, "magnetic_order": "none"}, "run_times": {"this_property": ["Our DFT code, r²SCAN+rVV10 single point with Bader charges (17 atoms, 72 k-points): 17 s on 16 vCPUs (Intel Xeon)."]}}